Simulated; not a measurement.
{"series": "on β-Si₃N₄(0001) with 6.0 NH₂ and 6.0 NH per nm²: first MoCl₅ binds at N–H and loses Cl as HCl; and in this step NH₃ replaces the grafted group's Cl with NH₂, releasing HCl, with or without a helper, whose own adsorption counts in energies from the gas", "what_changes": "the helping molecule", "about": "These values are gathered from the members' own records, and the series may have further members that aren't given here. A pair of members is compared in the methods that have both. The methods disagree on it if two put it in opposite orders, each by more than any stated margin, and it's otherwise too close to tell if one is within that margin. Signs are counted likewise. A percentage is null where the mean size is within the margin. Agreement between methods doesn't show that they're right.", "quantities": [{"quantity": "the barrier from the lowest earlier minimum on the surface to the saddle, in eV", "methods_and_checks": ["Plane-wave PAW DFT on slabs in the DFT code, with no zero-point terms. A learned potential proposed the structures, r²SCAN+rVV10 converged them, and any other method is a single point on those. This sort of step missed our check against measurements. Against 4 measured apparent activation energies, of silanes with silica's OH and of water with Al–CH₃, with zero-point terms added, r²SCAN+rVV10 was off by 0.27 eV on average (31% of their mean size), and too low in 2. On the same structures the error was 0.26 eV (30%) in HSE06-D3(BJ), 0.28 eV (33%) in rev-vdW-DF2, 0.48 eV (56%) in RPBE. Of 5 differences over 0.3 eV between those cases, r²SCAN+rVV10 had the right sign in 3, and was off by 0.45 eV (55%) on average. One reference was measured in supercritical CO₂, and one is our slope through two measured rates. No barrier of a metal precursor, or on a nitride, was checked. As a rough test of energies, one molecule's ligand exchanges in r²SCAN+rVV10 released this share of a whole cycle's measured heat, which includes the film's condensation: 72% for Al₂O₃. RPBE has no dispersion term, so can put a state that dispersion binds, as it does a large adsorbed molecule, far too high. The methods' agreement is therefore also counted without it."], "members": [{"member": "none", "note": "Its own record lists a doubt.", "r²SCAN+rVV10": 1.37, "HSE06-D3(BJ)": 1.33, "rev-vdW-DF2": 1.29, "RPBE": 1.09, "ωB97M-V": 1.38}, {"member": "one NH₃ from the gas, which leaves bound to the hydrogen halide", "note": "Its own record lists a doubt. Its saddle is very loose, or another motion's.", "r²SCAN+rVV10": 0.97, "HSE06-D3(BJ)": 0.94, "rev-vdW-DF2": 0.95, "RPBE": 0.92, "ωB97M-V": 1.01}], "agreement": {"margin": 0.03, "all methods but RPBE": {"on_each_member's_sign": {"agree": 2, "disagree": 0}, "on_each_pair's_order": {"agree": 1, "disagree": 0}}, "all methods": {"on_each_member's_sign": {"agree": 2, "disagree": 0}, "on_each_pair's_order": {"agree": 1, "disagree": 0}}, "HSE06-D3(BJ) against r²SCAN+rVV10": {"on_each_member's_sign": {"agree": 2, "disagree": 0}, "on_each_pair's_order": {"agree": 1, "disagree": 0}, "mean_difference": -0.035, "mean_absolute_difference_as_percent_of_the_mean_size": 3.0, "mean_absolute_difference_in_changes_between_members_as_percent_of_their_mean_size": 2.5}, "rev-vdW-DF2 against r²SCAN+rVV10": {"on_each_member's_sign": {"agree": 2, "disagree": 0}, "on_each_pair's_order": {"agree": 1, "disagree": 0}, "mean_difference": -0.05, "mean_absolute_difference_as_percent_of_the_mean_size": 4.3, "mean_absolute_difference_in_changes_between_members_as_percent_of_their_mean_size": 15.0}, "ωB97M-V against r²SCAN+rVV10": {"on_each_member's_sign": {"agree": 2, "disagree": 0}, "on_each_pair's_order": {"agree": 1, "disagree": 0}, "mean_difference": 0.025, "mean_absolute_difference_as_percent_of_the_mean_size": 2.1, "mean_absolute_difference_in_changes_between_members_as_percent_of_their_mean_size": 7.5}, "RPBE against r²SCAN+rVV10": {"on_each_member's_sign": {"agree": 2, "disagree": 0}, "on_each_pair's_order": {"agree": 1, "disagree": 0}, "mean_difference": -0.165, "mean_absolute_difference_as_percent_of_the_mean_size": 14.1, "mean_absolute_difference_in_changes_between_members_as_percent_of_their_mean_size": 57.5}}}, {"quantity": "the largest rise on the whole way from the reactants to the products, any desorption included, in eV", "methods_and_checks": ["Plane-wave PAW DFT on slabs in the DFT code, with no zero-point terms. A learned potential proposed the structures, r²SCAN+rVV10 converged them, and any other method is a single point on those. This sort of step missed our check against measurements. Against 4 measured apparent activation energies, of silanes with silica's OH and of water with Al–CH₃, with zero-point terms added, r²SCAN+rVV10 was off by 0.27 eV on average (31% of their mean size), and too low in 2. On the same structures the error was 0.26 eV (30%) in HSE06-D3(BJ), 0.28 eV (33%) in rev-vdW-DF2, 0.48 eV (56%) in RPBE. Of 5 differences over 0.3 eV between those cases, r²SCAN+rVV10 had the right sign in 3, and was off by 0.45 eV (55%) on average. One reference was measured in supercritical CO₂, and one is our slope through two measured rates. No barrier of a metal precursor, or on a nitride, was checked. As a rough test of energies, one molecule's ligand exchanges in r²SCAN+rVV10 released this share of a whole cycle's measured heat, which includes the film's condensation: 72% for Al₂O₃. RPBE has no dispersion term, so can put a state that dispersion binds, as it does a large adsorbed molecule, far too high. The methods' agreement is therefore also counted without it."], "members": [{"member": "none", "note": "Its own record lists a doubt.", "r²SCAN+rVV10": 1.59, "HSE06-D3(BJ)": 1.55, "rev-vdW-DF2": 1.45, "RPBE": 1.09, "ωB97M-V": 1.59}, {"member": "one NH₃ from the gas, which leaves bound to the hydrogen halide", "note": "Its own record lists a doubt.", "r²SCAN+rVV10": 1.7, "HSE06-D3(BJ)": 1.66, "rev-vdW-DF2": 1.54, "RPBE": 0.92, "ωB97M-V": 1.85}], "agreement": {"margin": 0.03, "all methods but RPBE": {"on_each_member's_sign": {"agree": 2, "disagree": 0}, "on_each_pair's_order": {"agree": 1, "disagree": 0}}, "all methods": {"on_each_member's_sign": {"agree": 2, "disagree": 0}, "on_each_pair's_order": {"agree": 0, "disagree": 1}}, "HSE06-D3(BJ) against r²SCAN+rVV10": {"on_each_member's_sign": {"agree": 2, "disagree": 0}, "on_each_pair's_order": {"agree": 1, "disagree": 0}, "mean_difference": -0.04, "mean_absolute_difference_as_percent_of_the_mean_size": 2.4, "mean_absolute_difference_in_changes_between_members_as_percent_of_their_mean_size": 0.0}, "rev-vdW-DF2 against r²SCAN+rVV10": {"on_each_member's_sign": {"agree": 2, "disagree": 0}, "on_each_pair's_order": {"agree": 1, "disagree": 0}, "mean_difference": -0.15, "mean_absolute_difference_as_percent_of_the_mean_size": 9.1, "mean_absolute_difference_in_changes_between_members_as_percent_of_their_mean_size": 18.2}, "ωB97M-V against r²SCAN+rVV10": {"on_each_member's_sign": {"agree": 2, "disagree": 0}, "on_each_pair's_order": {"agree": 1, "disagree": 0}, "mean_difference": 0.075, "mean_absolute_difference_as_percent_of_the_mean_size": 4.6, "mean_absolute_difference_in_changes_between_members_as_percent_of_their_mean_size": 136.4}, "RPBE against r²SCAN+rVV10": {"on_each_member's_sign": {"agree": 2, "disagree": 0}, "on_each_pair's_order": {"agree": 0, "disagree": 1}, "mean_difference": -0.64, "mean_absolute_difference_as_percent_of_the_mean_size": 38.9, "mean_absolute_difference_in_changes_between_members_as_percent_of_their_mean_size": 254.5}}}, {"quantity": "the saddle's energy from the gas, in eV", "methods_and_checks": ["Plane-wave PAW DFT on slabs in the DFT code, with no zero-point terms. A learned potential proposed the structures, r²SCAN+rVV10 converged them, and any other method is a single point on those. This sort of step missed our check against measurements. Against 4 measured apparent activation energies, of silanes with silica's OH and of water with Al–CH₃, with zero-point terms added, r²SCAN+rVV10 was off by 0.27 eV on average (31% of their mean size), and too low in 2. On the same structures the error was 0.26 eV (30%) in HSE06-D3(BJ), 0.28 eV (33%) in rev-vdW-DF2, 0.48 eV (56%) in RPBE. Of 5 differences over 0.3 eV between those cases, r²SCAN+rVV10 had the right sign in 3, and was off by 0.45 eV (55%) on average. One reference was measured in supercritical CO₂, and one is our slope through two measured rates. No barrier of a metal precursor, or on a nitride, was checked. As a rough test of energies, one molecule's ligand exchanges in r²SCAN+rVV10 released this share of a whole cycle's measured heat, which includes the film's condensation: 72% for Al₂O₃. RPBE has no dispersion term, so can put a state that dispersion binds, as it does a large adsorbed molecule, far too high. The methods' agreement is therefore also counted without it."], "members": [{"member": "none", "note": "Its own record lists a doubt.", "r²SCAN+rVV10": 0.46, "HSE06-D3(BJ)": 0.49, "rev-vdW-DF2": 0.48, "RPBE": 0.74, "ωB97M-V": 0.47}, {"member": "one NH₃ from the gas, which leaves bound to the hydrogen halide", "note": "Its own record lists a doubt. Its saddle is very loose, or another motion's.", "r²SCAN+rVV10": -0.38, "HSE06-D3(BJ)": -0.32, "rev-vdW-DF2": -0.25, "RPBE": 0.46, "ωB97M-V": -0.34}], "agreement": {"margin": 0.03, "all methods but RPBE": {"on_each_member's_sign": {"agree": 2, "disagree": 0}, "on_each_pair's_order": {"agree": 1, "disagree": 0}}, "all methods": {"on_each_member's_sign": {"agree": 1, "disagree": 1}, "on_each_pair's_order": {"agree": 1, "disagree": 0}}, "HSE06-D3(BJ) against r²SCAN+rVV10": {"on_each_member's_sign": {"agree": 2, "disagree": 0}, "on_each_pair's_order": {"agree": 1, "disagree": 0}, "mean_difference": 0.045, "mean_absolute_difference_as_percent_of_the_mean_size": 10.7, "mean_absolute_difference_in_changes_between_members_as_percent_of_their_mean_size": 3.6}, "rev-vdW-DF2 against r²SCAN+rVV10": {"on_each_member's_sign": {"agree": 2, "disagree": 0}, "on_each_pair's_order": {"agree": 1, "disagree": 0}, "mean_difference": 0.075, "mean_absolute_difference_as_percent_of_the_mean_size": 17.9, "mean_absolute_difference_in_changes_between_members_as_percent_of_their_mean_size": 13.1}, "ωB97M-V against r²SCAN+rVV10": {"on_each_member's_sign": {"agree": 2, "disagree": 0}, "on_each_pair's_order": {"agree": 1, "disagree": 0}, "mean_difference": 0.025, "mean_absolute_difference_as_percent_of_the_mean_size": 6.0, "mean_absolute_difference_in_changes_between_members_as_percent_of_their_mean_size": 3.6}, "RPBE against r²SCAN+rVV10": {"on_each_member's_sign": {"agree": 1, "disagree": 1}, "on_each_pair's_order": {"agree": 1, "disagree": 0}, "mean_difference": 0.56, "mean_absolute_difference_as_percent_of_the_mean_size": 133.3, "mean_absolute_difference_in_changes_between_members_as_percent_of_their_mean_size": 66.7}}}, {"quantity": "the adsorption energy, in eV", "methods_and_checks": ["Plane-wave PAW DFT on slabs in the DFT code, with no zero-point terms. A learned potential proposed the structures, r²SCAN+rVV10 converged them, and any other method is a single point on those. This sort of step missed our check against measurements. Against 4 measured apparent activation energies, of silanes with silica's OH and of water with Al–CH₃, with zero-point terms added, r²SCAN+rVV10 was off by 0.27 eV on average (31% of their mean size), and too low in 2. On the same structures the error was 0.26 eV (30%) in HSE06-D3(BJ), 0.28 eV (33%) in rev-vdW-DF2, 0.48 eV (56%) in RPBE. Of 5 differences over 0.3 eV between those cases, r²SCAN+rVV10 had the right sign in 3, and was off by 0.45 eV (55%) on average. One reference was measured in supercritical CO₂, and one is our slope through two measured rates. No barrier of a metal precursor, or on a nitride, was checked. As a rough test of energies, one molecule's ligand exchanges in r²SCAN+rVV10 released this share of a whole cycle's measured heat, which includes the film's condensation: 72% for Al₂O₃. RPBE has no dispersion term, so can put a state that dispersion binds, as it does a large adsorbed molecule, far too high. The methods' agreement is therefore also counted without it."], "members": [{"member": "none", "note": "Its own record lists a doubt.", "r²SCAN+rVV10": -0.91, "HSE06-D3(BJ)": -0.83, "rev-vdW-DF2": -0.8, "RPBE": -0.36, "ωB97M-V": -0.91}, {"member": "one NH₃ from the gas, which leaves bound to the hydrogen halide", "note": "Its own record lists a doubt.", "r²SCAN+rVV10": -1.35, "HSE06-D3(BJ)": -1.26, "rev-vdW-DF2": -1.2, "RPBE": -0.46, "ωB97M-V": -1.36}], "agreement": {"margin": 0.03, "all methods but RPBE": {"on_each_member's_sign": {"agree": 2, "disagree": 0}, "on_each_pair's_order": {"agree": 1, "disagree": 0}}, "all methods": {"on_each_member's_sign": {"agree": 2, "disagree": 0}, "on_each_pair's_order": {"agree": 1, "disagree": 0}}, "HSE06-D3(BJ) against r²SCAN+rVV10": {"on_each_member's_sign": {"agree": 2, "disagree": 0}, "on_each_pair's_order": {"agree": 1, "disagree": 0}, "mean_difference": 0.085, "mean_absolute_difference_as_percent_of_the_mean_size": 7.5, "mean_absolute_difference_in_changes_between_members_as_percent_of_their_mean_size": 2.3}, "rev-vdW-DF2 against r²SCAN+rVV10": {"on_each_member's_sign": {"agree": 2, "disagree": 0}, "on_each_pair's_order": {"agree": 1, "disagree": 0}, "mean_difference": 0.13, "mean_absolute_difference_as_percent_of_the_mean_size": 11.5, "mean_absolute_difference_in_changes_between_members_as_percent_of_their_mean_size": 9.1}, "ωB97M-V against r²SCAN+rVV10": {"on_each_member's_sign": {"agree": 2, "disagree": 0}, "on_each_pair's_order": {"agree": 1, "disagree": 0}, "mean_difference": -0.005, "mean_absolute_difference_as_percent_of_the_mean_size": 0.4, "mean_absolute_difference_in_changes_between_members_as_percent_of_their_mean_size": 2.3}, "RPBE against r²SCAN+rVV10": {"on_each_member's_sign": {"agree": 2, "disagree": 0}, "on_each_pair's_order": {"agree": 1, "disagree": 0}, "mean_difference": 0.72, "mean_absolute_difference_as_percent_of_the_mean_size": 63.7, "mean_absolute_difference_in_changes_between_members_as_percent_of_their_mean_size": 77.3}}}, {"quantity": "the reaction energy, in eV", "methods_and_checks": ["Plane-wave PAW DFT on slabs in the DFT code, with no zero-point terms. A learned potential proposed the structures, r²SCAN+rVV10 converged them, and any other method is a single point on those. This sort of step missed our check against measurements. Against 4 measured apparent activation energies, of silanes with silica's OH and of water with Al–CH₃, with zero-point terms added, r²SCAN+rVV10 was off by 0.27 eV on average (31% of their mean size), and too low in 2. On the same structures the error was 0.26 eV (30%) in HSE06-D3(BJ), 0.28 eV (33%) in rev-vdW-DF2, 0.48 eV (56%) in RPBE. Of 5 differences over 0.3 eV between those cases, r²SCAN+rVV10 had the right sign in 3, and was off by 0.45 eV (55%) on average. One reference was measured in supercritical CO₂, and one is our slope through two measured rates. No barrier of a metal precursor, or on a nitride, was checked. As a rough test of energies, one molecule's ligand exchanges in r²SCAN+rVV10 released this share of a whole cycle's measured heat, which includes the film's condensation: 72% for Al₂O₃. RPBE has no dispersion term, so can put a state that dispersion binds, as it does a large adsorbed molecule, far too high. The methods' agreement is therefore also counted without it."], "members": [{"member": "none", "note": "Its own record lists a doubt.", "r²SCAN+rVV10": 0.69, "HSE06-D3(BJ)": 0.71, "rev-vdW-DF2": 0.65, "RPBE": 0.63, "ωB97M-V": 0.68}, {"member": "one NH₃ from the gas, which leaves bound to the hydrogen halide", "note": "Its own record lists a doubt.", "r²SCAN+rVV10": 0.2, "HSE06-D3(BJ)": 0.25, "rev-vdW-DF2": 0.19, "RPBE": 0.27, "ωB97M-V": 0.34}], "agreement": {"margin": 0.03, "all methods but RPBE": {"on_each_member's_sign": {"agree": 2, "disagree": 0}, "on_each_pair's_order": {"agree": 1, "disagree": 0}}, "all methods": {"on_each_member's_sign": {"agree": 2, "disagree": 0}, "on_each_pair's_order": {"agree": 1, "disagree": 0}}, "HSE06-D3(BJ) against r²SCAN+rVV10": {"on_each_member's_sign": {"agree": 2, "disagree": 0}, "on_each_pair's_order": {"agree": 1, "disagree": 0}, "mean_difference": 0.035, "mean_absolute_difference_as_percent_of_the_mean_size": 7.9, "mean_absolute_difference_in_changes_between_members_as_percent_of_their_mean_size": 6.1}, "rev-vdW-DF2 against r²SCAN+rVV10": {"on_each_member's_sign": {"agree": 2, "disagree": 0}, "on_each_pair's_order": {"agree": 1, "disagree": 0}, "mean_difference": -0.025, "mean_absolute_difference_as_percent_of_the_mean_size": 5.6, "mean_absolute_difference_in_changes_between_members_as_percent_of_their_mean_size": 6.1}, "ωB97M-V against r²SCAN+rVV10": {"on_each_member's_sign": {"agree": 2, "disagree": 0}, "on_each_pair's_order": {"agree": 1, "disagree": 0}, "mean_difference": 0.065, "mean_absolute_difference_as_percent_of_the_mean_size": 16.9, "mean_absolute_difference_in_changes_between_members_as_percent_of_their_mean_size": 30.6}, "RPBE against r²SCAN+rVV10": {"on_each_member's_sign": {"agree": 2, "disagree": 0}, "on_each_pair's_order": {"agree": 1, "disagree": 0}, "mean_difference": 0.005, "mean_absolute_difference_as_percent_of_the_mean_size": 14.6, "mean_absolute_difference_in_changes_between_members_as_percent_of_their_mean_size": 26.5}}}]}